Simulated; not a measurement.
{"formula": "GaAl3P4", "space_group": "P-43m", "property": "a dopant's or impurity's charge states, levels and formation energy", "of": {"defect": "Sb on Al's site"}, "series": ["Guests on Al's site in GaAl3P4 (P-43m)", "Sb on Al's site in different crystals"], "results": {"r²SCAN": {"method": {"name": "r²SCAN supercell at one k-point, searched from several starting structures in PBEsol, corrected for its size, and set against HSE06's band edges, with the energies of the states that are stable or nearly so from a larger supercell of 96 atoms", "program": "VASP 6.6.1 for the supercells and the alignment of the band edges, and our DFT code for the host's permittivities, gap in HSE06 and competing phases, with our own scripts for the search, the relaxations and the size correction", "known_error": "As it's run here, against 16 measured levels of s and p elements on a site (12 in Si or Ge), this method was 0.09 eV off on average, or 7% of the gap (34% at worst), where guessing mid-gap is 31% off. That passed our mark. It gave no value for 2 more. The tests of the method as it's run here weren't blind: the calculation, and our rules for which values count, were refined after results on those cases had been seen, though nothing was fitted to them. Formation energies were checked only for 8 interstitial 3d metals in Si, and were 0.43 eV (16%) from measured ones on average, and mostly too low.", "formation_energies": "They are VASP's, all lowered by 0.01 eV, which is our DFT code's difference from it on single points at a charge of +2, each with its own elements. That is because VASP's PAW files here are lighter."}, "values": {"host_band_gap_in_HSE06_eV": 2.31, "stable_charges": [2, 1, 0], "transition_levels": [{"charges": "+2/+1", "above_valence_band_eV": 1.2, "below_conduction_band_eV": 1.11}, {"charges": "+1/0", "above_valence_band_eV": 1.69, "below_conduction_band_eV": 0.61}], "formation_energy_with_fermi_level_at_valence_band_top_eV": {"+2": -0.71, "+1": 0.48, "0": 2.17, "-1": 4.6, "-2": 7.21}, "formation_energy_with_fermi_level_in_mid_gap_eV": 1.59, "growth_for_these_energies": {"favours_the_defect": "most", "chemical_potentials_from_elements_at_0_K_eV": {"Sb": 0.0, "Al": -1.49}, "in_equilibrium_with": ["elemental P", "elemental Sb", "solid AlP from the Materials Project"]}, "unpaired_electrons": {"+2": 0, "+1": 1, "0": 0}}, "bader_charges": {"method": "Bader's partition of r²SCAN's density in our DFT code, on VASP's structures and spins, in units of e. They are usually much smaller than formal charges.", "by_the_cell's_charge": {"+2": {"guest": 0.87, "atom_that_it_replaces": 2.21, "nearest_neighbours": [{"element": "P", "count": 4, "mean_charge": -1.3, "in_the_perfect_crystal": -1.89}]}, "+1": {"guest": 0.81, "atom_that_it_replaces": 2.21, "nearest_neighbours": [{"element": "P", "count": 4, "mean_charge": -1.42, "in_the_perfect_crystal": -1.89}]}, "0": {"guest": 0.77, "atom_that_it_replaces": 2.21, "nearest_neighbours": [{"element": "P", "count": 4, "mean_charge": -1.53, "in_the_perfect_crystal": -1.89}]}}}, "second_code": {"method": "Our DFT code repeated the stable states in r²SCAN as single points on VASP's structures and spins, with its own PAW files and its own energies of the elements. It then searched each for a lower electronic state, with the spin free and the atoms held. The structures, the band edges, any change in a larger supercell and any hydrogen-like estimate are taken from the first calculation, so those aren't checked.", "levels_above_valence_band": {"(+2/+1)": {"VASP_eV": 1.2, "dft_eV": 1.22, "difference_as_percent_of_the_gap": 0.8}, "(+1/0)": {"VASP_eV": 1.69, "dft_eV": 1.69, "difference_as_percent_of_the_gap": 0.1}}, "formation_energy_from_the_elements_in_mid_gap": {"VASP_eV": 3.09, "dft_eV": 3.08, "difference_as_percent": -0.3}, "search_by_charge": {"+2": "It found no state more than 0.05 eV lower.", "+1": "It found no state more than 0.05 eV lower.", "0": "It found no state more than 0.05 eV lower."}}, "g0w0": {"method": "Our DFT code ran G₀W₀ from r²SCAN, without spin–orbit coupling, on the host's own cell, with a k-mesh of 3×3×3, and on the defect's closed shells, with the supercell's 48 sites and one k-point. A closed shell's quasiparticle gives the level with the atoms held, and our own code corrects that for the cell's size, taking its charge as a point. VASP's energy of the relaxation that follows is added where an electron leaves, and subtracted where one arrives. A level that takes several electrons at once is the mean of its steps. These levels weren't converged in the cell's size or checked against measurements, and a d or f level can depend strongly on the functional from which G₀W₀ starts.", "host's_gap_eV": 2.62, "levels": {"(+2/+1)": {"r²SCAN's_level_as_percent_of_HSE06's_gap": 52, "G₀W₀'s_level_above_its_valence_band_eV": 1.35, "as_percent_of_its_gap": 52, "steps": [{"from_charge": 2, "to_charge": 1, "G₀W₀'s_level_with_the_atoms_held_eV": 1.61, "r²SCAN's_relaxation_energy_eV": 0.23, "change_in_a_larger_supercell_eV": -0.03}]}, "(+1/0)": {"r²SCAN's_level_as_percent_of_HSE06's_gap": 73, "G₀W₀'s_level_above_its_valence_band_eV": 1.81, "as_percent_of_its_gap": 69, "steps": [{"from_charge": 0, "to_charge": 1, "G₀W₀'s_level_with_the_atoms_held_eV": 1.65, "r²SCAN's_relaxation_energy_eV": 0.17, "change_in_a_larger_supercell_eV": -0.01}]}}}}, "HSE06": {"method": {"name": "HSE06 supercell at one k-point, with the atoms relaxed from where r²SCAN left them after a search in PBEsol, and corrected for its size, with r²SCAN's changes of energy in a larger supercell of 96 atoms", "program": "Our DFT code, after the semilocal runs in VASP 6.6.1, with our own scripts for the search, the relaxations and the size correction", "known_error": "As it's run here, against 18 measured levels of s and p elements on a site (13 in Si or Ge), this method was 0.08 eV off on average, or 9% of the gap (36% at worst), and mostly too high, where guessing mid-gap is 32% off. That passed our mark. The tests of the method as it's run here weren't blind: the calculation, and our rules for which values count, were refined after results on those cases had been seen, though nothing was fitted to them."}, "values": {"host_band_gap_eV": 2.31, "stable_charges": [2, 1, 0], "transition_levels": [{"charges": "+2/+1", "above_valence_band_eV": 1.28, "below_conduction_band_eV": 1.02}, {"charges": "+1/0", "above_valence_band_eV": 1.7, "below_conduction_band_eV": 0.61}], "capture_of_a_carrier": {"charge_before": 1, "captures": "hole", "zero_phonon_line_eV": 1.28, "relaxation_energy_eV": 0.28, "mean_phonon_energy_meV": 39, "huang_rhys_factor": 7.2, "classical_barrier_to_nonradiative_capture_eV": 0.88, "emission_peak_if_radiative_eV": 1.0, "emission_width_at_300_K_eV": 0.31}}}, "DD-RSH-CAM": {"method": {"name": "DD-RSH-CAM supercell at one k-point, with the atoms relaxed from where r²SCAN left them after a search in PBEsol, and corrected for its size, with r²SCAN's changes of energy in a larger supercell of 96 atoms", "program": "Our DFT code, after the semilocal runs in VASP 6.6.1, with our own scripts for the search, the relaxations and the size correction", "known_error": "As it's run here, against 16 measured levels of s and p elements on a site (13 in Si or Ge), this method was 0.10 eV off on average, or 10% of the gap (42% at worst), and mostly too high, where guessing mid-gap is 31% off. That passed our mark. It gave no value for 2 more. The tests of the method as it's run here weren't blind: the calculation, and our rules for which values count, were refined after results on those cases had been seen, though nothing was fitted to them."}, "values": {"host_band_gap_eV": 2.46, "stable_charges": [2, 1, 0, -1], "transition_levels": [{"charges": "+2/+1", "above_valence_band_eV": 1.41, "below_conduction_band_eV": 1.05}, {"charges": "+1/0", "above_valence_band_eV": 1.81, "below_conduction_band_eV": 0.65}, {"charges": "0/-1", "above_valence_band_eV": 2.46, "below_conduction_band_eV": 0.01}], "capture_of_a_carrier": {"charge_before": 1, "captures": "hole", "zero_phonon_line_eV": 1.41, "relaxation_energy_eV": 0.28, "mean_phonon_energy_meV": 40, "huang_rhys_factor": 7.0, "classical_barrier_to_nonradiative_capture_eV": 1.15, "emission_peak_if_radiative_eV": 1.13, "emission_width_at_300_K_eV": 0.31}}}}, "formation_energy_from_the_elements_in_mid_gap": {"about": "The guest comes from its element at 0 K, and any atom that it replaces returns to its own, so no compound limits their chemical potentials. The Fermi level is in the middle of HSE06's gap, and each method has its own lowest charge there. The elements have r²SCAN's structures and magnetic orders in each method, but for weak moments and moves worth under 0.05 eV, and any change that r²SCAN found in a larger supercell is added in each. Unless it's noted otherwise, the r²SCAN and rev-vdW-DF2 values are VASP's, shifted by our DFT code's difference from it on single points in r²SCAN. The HSE06 value comes from the same code and supercells as its levels, with no dispersion forces. The rev-vdW-DF2 value comes from single points in VASP on r²SCAN's structures and spins, at each charge within 0.5 eV of the lowest in r²SCAN. HSE06's and rev-vdW-DF2's formation energies haven't been checked against measurements. The charge in mid-gap is +2 in r²SCAN, +2 in HSE06, +1 in rev-vdW-DF2.", "r²SCAN": {"program": "VASP, shifted towards our DFT code", "charge": 2, "energy_eV": 3.08}, "HSE06": {"program": "our DFT code", "charge": 2, "energy_eV": 3.08, "by_charge_with_fermi_level_at_valence_band_top_eV": {"+2": 0.77, "+1": 2.05, "0": 3.75}}, "rev-vdW-DF2": {"program": "VASP, shifted towards our DFT code", "charge": 1, "energy_eV": 3.03}, "agreement": {"on_the_sign": "they agree", "spread_eV": 0.05, "spread_as_percent_of_the_mean_size": 2}}, "explaining_quantities": {"about": "These are for the first supercell, and the charges that came out stable, except those whose energy is only an estimate. Each functional relaxes from the last one's structure, and stops once it's predicted to gain under 8 meV more (16 in r²SCAN, after its first step), so distances may be a few hundredths of an Å off its own minimum, or still the last one's. One k-point can split bonds that should be equal, by as much as 6% for a soft centre in a narrow gap, and so a splitting of that size doesn't show a real distortion. A guest's move off its site may be false too. Orbitals are Kohn–Sham ones at the supercell's one k-point, which misses the band edges, and count from that functional's own valence-band top with no correction for the cell's charge, so they aren't transition levels. The nearest atoms needn't all be bonded.", "host_band_edges_on_r²SCAN's_structure_with_the_mean_potentials_aligned": {"r²SCAN": {"valence_band_top_eV": 0.0, "conduction_band_bottom_eV": 1.94}, "HSE06": {"valence_band_top_eV": -0.29, "conduction_band_bottom_eV": 2.02}}, "host_static_permittivity_in_r²SCAN_principal_values": [10.0, 10.0, 10.0], "r²SCAN": {"moments_and_shares": "within VASP's atomic spheres", "nearest_atoms_of_the_replaced_atom_Å": {"P": [2.37, 2.37, 2.37, 2.37]}, "by_charge": {"+2": {"no_atom_moved_in_this_functional": true, "nearest_atoms_Å": {"P": [2.51, 2.51, 2.51, 2.51]}, "guest_off_its_site_Å": 0.0, "largest_move_of_a_host_atom_Å": 0.14, "the_cell's_moment_μB": 0, "highest_filled_orbital": {"eV": -0.65, "percent_on_the_guest": 0}, "lowest_empty_orbital": {"eV": 1.5, "percent_on_the_guest": 27}}, "+1": {"no_atom_moved_in_this_functional": true, "nearest_atoms_Å": {"P": [2.58, 2.58, 2.58, 2.58]}, "guest_off_its_site_Å": 0.01, "largest_move_of_a_host_atom_Å": 0.22, "the_cell's_moment_μB": 1, "moment_on_the_guest_μB": 0.1, "highest_filled_orbital": {"eV": 1.25, "percent_on_the_guest": 26}, "lowest_empty_orbital": {"eV": 1.69, "percent_on_the_guest": 26}}, "0": {"no_atom_moved_in_this_functional": true, "nearest_atoms_Å": {"P": [2.61, 2.62, 2.66, 2.67]}, "guest_off_its_site_Å": 0.15, "largest_move_of_a_host_atom_Å": 0.4, "the_cell's_moment_μB": 0, "highest_filled_orbital": {"eV": 1.46, "percent_on_the_guest": 24}, "lowest_empty_orbital": {"eV": 2.17, "percent_on_the_guest": 15}}}}, "HSE06": {"moments_and_shares": "Hirshfeld's and Voronoi's, in our DFT code", "nearest_atoms_of_the_replaced_atom_Å": {"P": [2.37, 2.37, 2.37, 2.37]}, "by_charge": {"+2": {"nearest_atoms_Å": {"P": [2.48, 2.48, 2.48, 2.48]}, "guest_off_its_site_Å": 0.0, "largest_move_of_a_host_atom_Å": 0.11, "the_cell's_moment_μB": 0, "highest_filled_orbital": {"eV": -0.69, "percent_on_the_guest": 0}, "lowest_empty_orbital": {"eV": 2.08, "percent_on_the_guest": 14}}, "+1": {"no_atom_moved_in_this_functional": true, "nearest_atoms_Å": {"P": [2.58, 2.58, 2.58, 2.58]}, "guest_off_its_site_Å": 0.01, "largest_move_of_a_host_atom_Å": 0.22, "the_cell's_moment_μB": 1, "moment_on_the_guest_μB": 0.11, "highest_filled_orbital": {"eV": 1.41, "percent_on_the_guest": 14}, "lowest_empty_orbital": {"eV": 2.12, "percent_on_the_guest": 13}}, "0": {"nearest_atoms_Å": {"P": [2.6, 2.62, 2.67, 2.69]}, "guest_off_its_site_Å": 0.13, "largest_move_of_a_host_atom_Å": 0.4, "the_cell's_moment_μB": 0, "highest_filled_orbital": {"eV": 1.54, "percent_on_the_guest": 13}, "lowest_empty_orbital": {"eV": 2.56, "percent_on_the_guest": 8}}}}, "DD-RSH-CAM": {"moments_and_shares": "Hirshfeld's and Voronoi's, in our DFT code", "nearest_atoms_of_the_replaced_atom_Å": {"P": [2.37, 2.37, 2.37, 2.37]}, "by_charge": {"+2": {"nearest_atoms_Å": {"P": [2.48, 2.48, 2.48, 2.48]}, "guest_off_its_site_Å": 0.0, "largest_move_of_a_host_atom_Å": 0.12, "the_cell's_moment_μB": 0, "highest_filled_orbital": {"eV": -0.68, "percent_on_the_guest": 0}, "lowest_empty_orbital": {"eV": 2.29, "percent_on_the_guest": 13}}, "+1": {"no_atom_moved_in_this_functional": true, "nearest_atoms_Å": {"P": [2.57, 2.58, 2.58, 2.58]}, "guest_off_its_site_Å": 0.01, "largest_move_of_a_host_atom_Å": 0.22, "the_cell's_moment_μB": 1, "moment_on_the_guest_μB": 0.11, "highest_filled_orbital": {"eV": 1.44, "percent_on_the_guest": 14}, "lowest_empty_orbital": {"eV": 2.33, "percent_on_the_guest": 13}}, "0": {"nearest_atoms_Å": {"P": [2.6, 2.62, 2.66, 2.68]}, "guest_off_its_site_Å": 0.14, "largest_move_of_a_host_atom_Å": 0.4, "the_cell's_moment_μB": 0, "highest_filled_orbital": {"eV": 1.56, "percent_on_the_guest": 13}, "lowest_empty_orbital": {"eV": 2.73, "percent_on_the_guest": 8}}, "-1": {"nearest_atoms_Å": {"P": [2.57, 2.57, 2.61, 3.02]}, "guest_off_its_site_Å": 0.81, "largest_move_of_a_host_atom_Å": 0.4, "the_cell's_moment_μB": 1, "moment_on_the_guest_μB": 0.25, "highest_filled_orbital": {"eV": 1.81, "percent_on_the_guest": 21}, "lowest_empty_orbital": {"eV": 2.62, "percent_on_the_guest": 15}}}}}, "structure": {"host": {"relaxed_in": "r²SCAN", "relaxed_by": "our DFT code", "cell": {"a": 5.473}, "sites": [["Ga", "1a", 0, 0, 0], ["Al", "3c", 0, 0.5, 0.5], ["P", "4e", 0.2502, 0.2502, 0.2502]], "starting_structure": "an ordered model of a disordered alloy, made by putting other elements into a structure from the Materials Project or the Crystallography Open Database and relaxing it with the learned potential PET-OMat"}, "defect_in_r²SCAN": {"supercell_vectors_Å": [[-5.473, -5.473, 5.473], [-5.473, 5.473, 5.473], [-5.473, 0.0, -10.945]], "the_16_nearest_atoms_from_the_guest_by_charge_Å": {"+2": [["P", 1.44, 1.44, 1.45], ["P", -1.45, 1.44, -1.45], ["P", -1.45, -1.44, 1.45], ["P", 1.45, -1.45, -1.45], ["Al", -2.78, -2.76, -0.06], ["Al", 2.78, -2.76, 0.06], ["Ga", -0.06, -2.77, -2.78], ["Al", 2.78, 0.06, -2.77], ["Ga", 0.06, -2.77, 2.78], ["Al", -2.78, 0.06, 2.78], ["Al", 2.78, 2.78, -0.04], ["Al", -2.79, -0.05, -2.78], ["Al", -2.79, 2.78, 0.04], ["Al", 2.78, -0.05, 2.78], ["Ga", 0.03, 2.79, -2.79], ["Ga", -0.03, 2.79, 2.79]], "+1": [["P", -1.49, 1.48, -1.49], ["P", 1.48, -1.49, -1.5], ["P", 1.49, 1.5, 1.48], ["P", -1.5, -1.5, 1.48], ["Al", -2.78, 0.03, 2.76], ["Al", 2.77, 0.03, -2.78], ["Ga", 0.03, -2.78, 2.77], ["Al", 2.78, -2.77, 0.02], ["Al", 2.78, -0.02, 2.77], ["Al", -2.79, -2.78, -0.04], ["Al", -2.78, 2.78, 0.01], ["Ga", -0.02, 2.79, 2.78], ["Ga", -0.04, -2.78, -2.8], ["Al", 2.78, 2.79, -0.03], ["Ga", 0.02, 2.78, -2.79], ["Al", -2.78, -0.02, -2.79]], "0": [["P", -1.48, -1.48, 1.56], ["P", 1.42, 1.46, 1.66], ["P", -1.67, 1.54, -1.38], ["P", 1.53, -1.66, -1.43], ["Al", 2.73, -0.04, -2.64], ["Ga", -0.08, 2.75, -2.64], ["Al", 2.7, 2.74, 0.14], ["Ga", -0.08, -2.83, -2.66], ["Al", -2.86, -0.03, -2.65], ["Al", 2.75, -2.84, 0.15], ["Al", -2.82, -2.8, 0.13], ["Al", 2.71, -0.04, 2.91], ["Al", -2.88, 2.79, 0.15], ["Ga", -0.09, 2.75, 2.92], ["Al", -2.81, -0.02, 2.86], ["Ga", -0.03, -2.79, 2.89]]}}}, "notes": {"on all the methods": ["Charges from +2 to −2 were calculated, in a supercell of 48 atoms whose images lie 9.5 Å apart. There, at one mean-value k-point, away from Γ, VASP relaxed 62 defect structures with PBEsol, and then, with r²SCAN, the best at each charge that the defect held. A relaxation stops, often at its first step in the second functional, once it is predicted to gain under 4 meV more in the first or 8 meV in the second (16 after its first step), and that gain is counted. One that runs out of steps may have up to 50 meV left. The size correction (after Kumagai and Oba) uses a static permittivity of 10.0. Of the structures in PBEsol, 36 began from random distortions, at charges of +2, +1, 0, −1 and −2. Where PBEsol left other forms near the best there, the lowest few were relaxed in r²SCAN too. Last, six in PBEsol began from the best structure of a nearby charge. That stage found no clearly lower state that is counted.", "Only the nearest neighbours are listed, so longer bonds may be left out.", "Every value leaves out spin–orbit coupling, which in r²SCAN narrows the host's gap by 0.02 eV (1%).", "The host was relaxed with its symmetry kept. On a coarser k-mesh that both codes took, VASP's gap with the supercell's PAW files differs from our DFT code's in HSE06 by +0.003 eV (+0.1%), and in DD-RSH-CAM by +0.009 eV (+0.4%).", "DD-RSH-CAM's share of exact exchange comes from the electronic permittivity in r²SCAN, and wasn't made self-consistent. Fitted to the screening in the random-phase approximation on r²SCAN's bands, its inverse range is 1.24 Å⁻¹.", "The search can still miss a lower structure. In 91 settled defects of a random sample, twelve further random starting structures at each charge that they held lowered the least energy at some Fermi level by over 0.1 eV in 11, in r²SCAN's first supercell. The median of those falls was 0.4 eV (17% of the gap), and the largest 1.9 eV. Counting unstable charges too, 27 of 424 states fell by over 0.1 eV. This record's values include no such further random structures.", "To scale any error here, 0.1 eV is 4.3% of this crystal's gap in HSE06. The tests and other runs of ours that the methods' notes cite mostly used earlier builds of the programs."], "on r²SCAN": ["Aligned by the mean electrostatic potential, HSE06's valence-band top lies 0.29 eV below r²SCAN's, and its conduction-band bottom 0.08 eV above r²SCAN's, whose gap is 1.94 eV with the supercell's settings. Unless it is said below, a deep level stays put while those edges move, so its depth changes by that edge's shift.", "With r²SCAN, VASP also relaxed the states that are stable or nearly so in a larger supercell, of 96 atoms whose images lie 13.4 Å apart, and corrected them likewise. That changed their energies by −0.03 eV at +2, −0.06 eV at +1, −0.07 eV at 0 and −0.02 eV at −1. The results include those changes, while the structures and the relaxation that follows a capture are the first cell's. Any other charge takes the change of the nearest one that was repeated. Counting from the valence-band top, the first cell alone gave (+2/+1) at 1.23 eV; (+1/0) at 1.70 eV.", "No negative state was found to be stable in the gap (though the crossing (0/−1) lies only 0.12 eV inside the conduction band).", "At a charge of +2, it has 4 P at 2.51 Å, where Al had 4 P at 2.37 Å. At a charge of +1, with one unpaired electron and 84% of the atoms' spin on four P and one Sb, it has 4 P at 2.58 Å, where Al had 4 P at 2.37 Å. At a charge of 0, it has 4 P at 2.61 to 2.67 Å, where Al had 4 P at 2.37 Å.", "At a charge of −2 it or the atoms near it can rearrange, but the best such structure that was found misses being stable by 0.42 eV where it comes nearest: it has 4 P at 2.61 to 3.10 Å, where Al had 4 P at 2.37 Å, and lies 0.8 Å off the site.", "These energies put the crystal 3 meV per atom above its competing phases of other formulas, which is within the functional's error, so it is taken as level with them, which narrows the chemical potentials' range or fixes them.", "At a charge of +1 the defect can capture a hole from the valence-band top, which frees 1.20 eV. The atoms then move, by 1.1 amu^½ Å in mass-weighted distance, and give 0.23 eV to phonons, so the emission peaks at 0.96 eV. Of that relaxation, 0.05 eV is the correction for the cell's size, mostly for the ions' polarisation beyond it. The motion and its forces are only those within the cell. By the forces that set off that motion, the phonons' mean energy is 39 meV, and so the Huang–Rhys factor is 6.0. That makes the band 0.23 eV wide at half its height in the cold, and 0.28 eV at 300 K. The two states' parabolas cross 0.99 eV up, which is the classical barrier to capture without light. Any error in HSE06's gap passes into these energies. Stiff modes rule the phonons' mean energy, so the Huang–Rhys factor is a lower bound. In our tests of an earlier version of this method in GaN, emission peaks were 0.15 to 0.9 eV too low, or 4 to 26% of its gap.", "With the Fermi level less than 0.36 eV above the valence-band top its energy is below zero, so it would form until it had pushed the Fermi level back.", "The chemical potentials rest on energies at 0 K in r²SCAN, by our DFT code, of the elements, the host and any competing phases, each relaxed within its symmetry and searched for lower magnetic states in small cells. Those phases were picked from lists of known and predicted crystals by earlier calculations and learned potentials' estimates, so one may have been missed. Unmeasured cells that seem to be only the host with a little of the guest weren't counted."], "on HSE06": ["Our DFT code then relaxed the perfect cell and six of the defect's structures in HSE06, on the same lattice. The perfect cell's atoms hardly moved. The valence-band top and the gap of 2.31 eV are HSE06's by our DFT code for the crystal's own cell, whose atoms were relaxed likewise, but on a k-mesh and with its symmetry kept. That hardly changed the gap.", "At each structure's end our DFT code searched for a lower electronic state, with the net spin free. The atoms were held in that search, so it can miss a state that is lower only once they have moved. For the states that count it found none more than 0.03 eV lower.", "With r²SCAN, VASP also relaxed the states that are stable or nearly so in a larger supercell, of 96 atoms whose images lie 13.4 Å apart, and corrected them likewise. That changed their energies by −0.03 eV at +2, −0.06 eV at +1, −0.07 eV at 0 and −0.02 eV at −1. HSE06 wasn't run in that cell, and its energies at those charges are given the same changes. Any other charge takes the change of the nearest one that was repeated.", "As the Fermi level rises through the gap, the defect's charge goes from +2 to +1, then 0. (+2/+1) lies 1.28 eV above the valence-band top and 1.02 eV below the conduction-band bottom. (+1/0) lies 1.70 eV above the valence-band top and 0.61 eV below the conduction-band bottom. No negative state was found to be stable in the gap (though the crossing (0/−1) lies only 0.08 eV inside the conduction band).", "Counting from the valence-band top, the study from r²SCAN's energies, in the same gap, has (+2/+1) at 1.20 eV; (+1/0) at 1.69 eV.", "At a charge of +2, it has 4 P at 2.48 Å, where Al had 4 P at 2.37 Å. At a charge of +1, with one unpaired electron and 68% of the atoms' spin on four P and one Sb, it has 4 P at 2.58 Å, where Al had 4 P at 2.37 Å. At a charge of 0, it has 4 P at 2.60 to 2.69 Å, where Al had 4 P at 2.37 Å.", "At a charge of −2 it can rearrange, but the best such structure that was found misses being stable by 0.37 eV where it comes nearest: it has 4 P at 2.61 to 3.09 Å and 1 Al at 3.16 Å, where Al had 4 P at 2.37 Å, and lies 0.8 Å off the site.", "The defect's own relaxation in HSE06 gained 0.01 eV at +2, 0.00 eV at +1, 0.00 eV at 0, 0.01 eV at −1 and 0.01 eV at −2.", "At a charge of +1 the defect can capture a hole from the valence-band top, which frees 1.28 eV. The atoms then move, by 1.3 amu^½ Å in mass-weighted distance, and give 0.28 eV to phonons, so the emission peaks at 1.00 eV. Of that relaxation, 0.06 eV is the correction for the cell's size, mostly for the ions' polarisation beyond it. The motion and its forces are only those within the cell. By the forces that set off that motion, the phonons' mean energy is 39 meV, and so the Huang–Rhys factor is 7.2. That makes the band 0.25 eV wide at half its height in the cold, and 0.31 eV at 300 K. The two states' parabolas cross 0.88 eV up, which is the classical barrier to capture without light. Any error in HSE06's gap passes into these energies. Stiff modes rule the phonons' mean energy, so the Huang–Rhys factor is a lower bound. This hybrid's light, as it's calculated here, wasn't checked against measurement."], "on DD-RSH-CAM": ["Our DFT code then relaxed the perfect cell and six of the defect's structures in DD-RSH-CAM, on the same lattice. The perfect cell's atoms moved by up to 0.01 Å, which gained 0.01 eV, and the defect's structures were given the same moves beforehand. The valence-band top and the gap of 2.46 eV are DD-RSH-CAM's by our DFT code for the crystal's own cell, whose atoms were relaxed likewise, but on a k-mesh and with its symmetry kept. That widened the gap by 0.01 eV. DD-RSH-CAM's share of exact exchange falls from 100% at short range to 13% at long range, which is the inverse of the crystal's electronic permittivity, and is half way between at 0.4 Å.", "At each structure's end our DFT code searched for a lower electronic state, with the net spin free. The atoms were held in that search, so it can miss a state that is lower only once they have moved. For the states that count it found none more than 0.03 eV lower.", "With r²SCAN, VASP also relaxed the states that are stable or nearly so in a larger supercell, of 96 atoms whose images lie 13.4 Å apart, and corrected them likewise. That changed their energies by −0.03 eV at +2, −0.06 eV at +1, −0.07 eV at 0 and −0.02 eV at −1. DD-RSH-CAM wasn't run in that cell, and its energies at those charges are given the same changes. Any other charge takes the change of the nearest one that was repeated.", "As the Fermi level rises through the gap, the defect's charge goes from +2 to +1, then 0, then −1. (+2/+1) lies 1.41 eV above the valence-band top and 1.05 eV below the conduction-band bottom. (+1/0) lies 1.81 eV above the valence-band top and 0.65 eV below the conduction-band bottom. (0/−1) lies 2.46 eV above the valence-band top and 0.01 eV below the conduction-band bottom.", "Counting from the valence-band top, the study from r²SCAN's energies, in HSE06's gap of 2.3 eV, has (+2/+1) at 1.20 eV; (+1/0) at 1.69 eV. That puts (+2/+1) 1.11 eV and (+1/0) 0.61 eV below HSE06's conduction-band bottom.", "At a charge of +2, it has 4 P at 2.48 Å, where Al had 4 P at 2.37 Å. At a charge of +1, with one unpaired electron and 67% of the atoms' spin on four P and one Sb, it has 4 P at 2.58 Å, where Al had 4 P at 2.37 Å. At a charge of 0, it has 4 P at 2.60 to 2.68 Å, where Al had 4 P at 2.37 Å. At a charge of −1, with one unpaired electron, it has 4 P at 2.57 to 3.02 Å, where Al had 4 P at 2.37 Å, and lies 0.8 Å off the site.", "The defect's own relaxation in DD-RSH-CAM gained 0.01 eV at +2, 0.00 eV at +1, 0.00 eV at 0, 0.02 eV at −1 and 0.01 eV at −2.", "At a charge of +1 the defect can capture a hole from the valence-band top, which frees 1.41 eV. The atoms then move, by 1.3 amu^½ Å in mass-weighted distance, and give 0.28 eV to phonons, so the emission peaks at 1.13 eV. Of that relaxation, 0.06 eV is the correction for the cell's size, mostly for the ions' polarisation beyond it. The motion and its forces are only those within the cell. By the forces that set off that motion, the phonons' mean energy is 40 meV, and so the Huang–Rhys factor is 7.0. That makes the band 0.25 eV wide at half its height in the cold, and 0.31 eV at 300 K. The two states' parabolas cross 1.1 eV up, which is the classical barrier to capture without light. Any error in DD-RSH-CAM's gap passes into these energies. Stiff modes rule the phonons' mean energy, so the Huang–Rhys factor is a lower bound. This hybrid's light, as it's calculated here, wasn't checked against measurement.", "The level (0/−1) lies so near the conduction-band bottom that the charge −1 may not be stable."]}, "run_times": ["HSE06 single point, with a search for lower states, in our DFT code, 2 runs (48 atoms): 48 to 61 s each on 8 vCPUs (AMD EPYC).", "HSE06 relaxation, with a search for lower states, in our DFT code, 7 runs (48 atoms): 26 to 222 s each on 8 vCPUs (AMD EPYC, Intel Xeon).", "HSE06 band edges of the host in our DFT code (8 atoms): 6 s on 16 vCPUs (AMD EPYC).", "HSE06 relaxation of the host's own cell in our DFT code (8 atoms): 13 s on 8 vCPUs (AMD EPYC).", "HSE06 band edges of the host in our DFT code (8 atoms): 11 s on 8 vCPUs (AMD EPYC).", "DD-RSH-CAM single point, with a search for lower states, in our DFT code, 2 runs (48 atoms): 37 to 70 s each on 8 vCPUs (AMD EPYC).", "DD-RSH-CAM relaxation, with a search for lower states, in our DFT code, 7 runs (48 atoms): 40 to 411 s each on 8 vCPUs (AMD EPYC, Intel Xeon).", "DD-RSH-CAM band edges of the host in our DFT code (8 atoms): 5 s on 16 vCPUs (AMD EPYC).", "DD-RSH-CAM relaxation of the host's own cell in our DFT code (8 atoms): 17 s on 8 vCPUs (AMD EPYC).", "DD-RSH-CAM band edges of the host in our DFT code (8 atoms): 25 s on 8 vCPUs (Intel Xeon).", "HSE06 single point of a reference in our DFT code, 2 runs (1 to 2 atoms): 11 to 18 s each on 8 vCPUs (AMD EPYC).", "r²SCAN single point, with a search for lower states, in our DFT code, 4 runs (48 atoms): 26 to 71 s each on 8 vCPUs (AMD EPYC, Intel Xeon).", "r²SCAN single point of a reference in our DFT code, 2 runs (1 to 2 atoms): 6 to 7 s each on 8 vCPUs (Intel Xeon).", "G₀W₀ of the host in our DFT code (8 atoms): 7 s on 16 vCPUs (AMD EPYC).", "G₀W₀ of a doped supercell in our DFT code, 2 runs (48 atoms): 28 to 30 s each on 16 vCPUs (AMD EPYC)."]}